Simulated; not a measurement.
{"formula": "CeCm2O6", "space_group": "P-3m1", "property": "relaxed structure and formation energy", "method": {"name": "r²SCAN", "program": "dft", "known_error": "On compounds of Pa to Cm in our tests, with or without rVV10, it missed over 50 measured formation enthalpies by 0.07 to 0.08 eV per atom and 147 volumes by 2.2% on average."}, "notes": ["DFT took every step of the relaxation. No distortion of lower symmetry was looked for, except any that an order of spins or orbitals brings, so the crystal may be unstable against one.", "The values with spin–orbit coupling rest on a further run, with no atom moved and the spins started along c. All the others leave it out. With Pa to Cm we haven't tested the coupling's effect on the formation energy against measurement, and it can differ much between functionals and between programs.", "The hull is built from a list of measured and predicted phases of these elements, in the same method. Most of those were relaxed by a learned potential and then loosely by DFT, which in a few left the potential's cell as it was.", "In our tests the cohesive energies of Th to Cm missed by up to 1 eV per atom.", "The density takes Cm's mass number as 247.", "The states at the Fermi level are averaged over about 0.1 eV.", "A label such as O1 counts that element's sites, in the structure's order.", "The formation energy is relative to fcc Ce, antiferromagnetic distorted double hcp Cm and O₂ molecules.", "Nearly all the compounds of Cm from which the hull is built are copies of like elements' compounds, so a missing competing phase is likelier than usual.", "r²SCAN leaves the 4f electron of trivalent Ce at the Fermi level, which can make an insulator a metal. A partly filled 4f shell has several states in r²SCAN, and a calculation can end in one that is up to 0.1 eV per atom above the lowest.", "Curium has no stable isotope, so this crystal is radioactive.", "Without a U, r²SCAN can turn an insulating oxide or halide with moments into a metal.", "r²SCAN can choose the wrong magnetic order in a metal."], "caution": "Some of these results are doubtful; see the notes after them.", "structure": {"cell": {"a": 3.829, "c": 9.418}, "sites": [["Ce", "1a", 0, 0, 0], ["Cm", "2d", "1/3", "2/3", 0.3333], ["O", "2c", 0, 0, 0.2523], ["O", "2d", "1/3", "2/3", 0.0837], ["O", "2d", "1/3", "2/3", 0.583]], "relaxed_in": "r²SCAN", "before_relaxation": {"source": "a guess, made by putting other elements into another crystal's structure, with its cell estimated from like compounds, by learned potentials and a fit to DFT's volumes", "space_group": "P-3m1", "cell": {"a": 3.832, "c": 9.371}, "sites": [["Ce", "1a", 0, 0, 0], ["Cm", "2d", "1/3", "2/3", 0.335], ["O", "2c", 0, 0, 0.2557], ["O", "2d", "1/3", "2/3", 0.0862], ["O", "2d", "1/3", "2/3", 0.582]]}}, "values": {"formation_energy_eV_per_atom": -3.25, "energy_above_hull_meV_per_atom": 7, "cohesive_energy_eV_per_atom": 6.43, "band_gap_eV": 0.0, "states_at_fermi_level_per_eV_per_atom": 0.41, "unenhanced_sommerfeld_coefficient_mJ_per_K2_per_mol_of_atoms": 0.96, "density_g_per_cm3": 10.14, "volume_Å3_per_atom": 13.29, "magnetic_order": "ferromagnetic", "kind_of_order_is_decided_in_this_method": false, "net_moment_μB_per_formula_unit": 12.0, "formation_energy_with_spin_orbit_eV_per_atom": -3.29, "band_gap_with_spin_orbit_eV": 0.0, "states_at_fermi_level_with_spin_orbit_per_eV_per_atom": 0.39, "dimensions_of_bonding": 3, "is_polar": false, "nearest_neighbours_Å": {"Cm–O": 2.34, "Ce–O": 2.35}, "neighbours": {"Ce": "8 O (6 at 2.35 and 2 at 2.38 Å) [CeO₈ cube]", "Cm": "8 O (3 at 2.34 and 5 at 2.35 Å) [CmO₈ cube]", "O1": "3 Cm at 2.34 Å and 1 Ce at 2.38 Å", "O2": "3 Ce at 2.35 Å and 1 Cm at 2.35 Å", "O3": "4 Cm at 2.35 Å"}, "shortest_distances_of_other_pairs_Å": {"Ce–Ce": 3.83, "Cm–Cm": 3.83, "Ce–Cm": 3.84}, "lowest_mixture_of_other_formulas": [{"formula": "CmO2", "space_group": "Fm-3m", "share_of_atoms": 0.667, "formation_energy_eV_per_atom": -3.026}, {"formula": "CeO2", "space_group": "Fm-3m", "share_of_atoms": 0.333, "formation_energy_eV_per_atom": -3.718, "structure_is_from": "the Materials Project"}], "energy_above_that_mixture_meV_per_atom": 7}, "notes_on_the_results": {"notes": ["Through its 8 O, Ce shares edges with 6 Ce and 6 Cm. Through its 8 O, Cm shares edges with 3 Ce and 9 Cm.", "Another structure of this formula, one built by analogy in space group Immm, lies 6 meV per atom above the crystal.", "The relaxed crystal is itself among the listed phases, one built by analogy with a form of CeTh₂O₆.", "The magnetic order is undecided, since the lowest states are too close to rank with confidence."]}, "run_times": {"relaxation_and_ground_state": ["r²SCAN single point, 6 runs (spin-polarised): from 33 s (9 atoms, 72 k-points) to 56 s (18 atoms, 128 k-points, light settings) on 4 vCPUs (Intel Xeon), summing to 4.4 min.", "r²SCAN single point, 7 runs (spin-polarised): from 11 s (18 atoms, 72 k-points, light settings) to 77 s (36 atoms, 64 k-points, light settings) on 16 vCPUs, summing to 5.7 min.", "r²SCAN relaxation (9 atoms, 400 k-points, spin-polarised, 7 steps): 30 s on 16 vCPUs (AMD EPYC).", "r²SCAN single point with band energies, 3 runs (9 atoms, 882 k-points, spin-polarised): from 20 s (bands at 57 k-points) to 32 s (bands at 65 k-points) on 16 vCPUs, summing to 76 s.", "r²SCAN single point with density of states (9 atoms, 144 k-points, 1,152-point k-mesh for the density of states, spin-polarised): 22 s on 16 vCPUs (Intel Xeon).", "r²SCAN+SOC single point with density of states (9 atoms, 144 k-points, 1,152-point k-mesh for the density of states): 60 s on 16 vCPUs (Intel Xeon).", "Together these used 2.6 vCPU-hours."]}}